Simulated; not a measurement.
{"series": "Core levels after adsorption of the hydrides of Si, P, S and Cl on bare Si₀.₅Ge₀.₅(100), with buckled dimers (p(2×2))", "what_changes": "the element", "about": "These values are gathered from the members' own records, and the series may have further members that aren't given here. A pair of members is compared in the methods that have both. The methods disagree on it if two put it in opposite orders, each by more than any stated margin, and it's otherwise too close to tell if one is within that margin. Signs are counted likewise. A percentage is null where the mean size is within the margin. Agreement between methods doesn't show that they're right.", "quantities": [{"quantity": "shift of the named atom's line from the free molecule's, in eV", "methods_and_checks": ["Plane-wave PAW DFT in VASP 6.6.1, as the difference of total energies with and without a core hole, corrected on a surface for the hole's periodic images. Each functional takes the same structure, which r²SCAN+rVV10 in our DFT code relaxed, mostly from a learned potential's proposal. Each element's binding energies are tied to one measured line, so the functionals' agreement on their size shows little, and it's their changes between members that test them. The runs have a frozen core, and on our test molecules r²SCAN's 2p shifts of Al, Si, P and S were on average 6 to 7% larger than all-electron PySCF's, by up to 0.6 eV, and some metals' were off by as large a share or more. A small shift whose initial- and final-state parts nearly cancel can be off by a larger one. A member with unlike atoms of an element gives the sort that its note names. Unless the quantity names an element, that atom can be of another element from one member to the next, as the one that binds comes first. Outside metals each face has its own zero, its vacuum level, so a change of binding energy between faces includes that of their potentials, and spectra wouldn't show it as it stands. Members can differ in their site and coverage, and their own records have the known errors."], "members": [{"member": "PH3", "note": "2p3/2 of P in PH3, bonded to 3 H, and to Si of the surface; counted from free PH3's P bonded to 3 H; its sort is unchecked against measurements", "r²SCAN": -0.23, "HSE06": -0.2, "PBEsol": -0.47}, {"member": "H2S", "note": "2p3/2 of S in H2S, bonded to 2 H, and to Si of the surface; counted from free H2S's S bonded to 2 H; its sort is unchecked against measurements", "r²SCAN": -0.86, "HSE06": -0.81, "PBEsol": -1.06}], "agreement": {"margin": 0.1, "all methods": {"on_each_member's_sign": {"agree": 2, "disagree": 0}, "on_each_pair's_order": {"agree": 1, "disagree": 0}}, "HSE06 against r²SCAN": {"on_each_member's_sign": {"agree": 2, "disagree": 0}, "on_each_pair's_order": {"agree": 1, "disagree": 0}, "mean_difference": 0.04, "mean_absolute_difference_as_percent_of_the_mean_size": 7.3, "mean_absolute_difference_in_changes_between_members_as_percent_of_their_mean_size": 3.2}, "PBEsol against r²SCAN": {"on_each_member's_sign": {"agree": 2, "disagree": 0}, "on_each_pair's_order": {"agree": 1, "disagree": 0}, "mean_difference": -0.22, "mean_absolute_difference_as_percent_of_the_mean_size": 40.4, "mean_absolute_difference_in_changes_between_members_as_percent_of_their_mean_size": 6.3}}}, {"quantity": "shift from the substrate's own line, of a surface atom that the species has changed, in eV", "methods_and_checks": ["Plane-wave PAW DFT in VASP 6.6.1, as the difference of total energies with and without a core hole, corrected on a surface for the hole's periodic images. Each functional takes the same structure, which r²SCAN+rVV10 in our DFT code relaxed, mostly from a learned potential's proposal. Each element's binding energies are tied to one measured line, so the functionals' agreement on their size shows little, and it's their changes between members that test them. The runs have a frozen core, and on our test molecules r²SCAN's 2p shifts of Al, Si, P and S were on average 6 to 7% larger than all-electron PySCF's, by up to 0.6 eV, and some metals' were off by as large a share or more. A small shift whose initial- and final-state parts nearly cancel can be off by a larger one. A member with unlike atoms of an element gives the sort that its note names. Unless the quantity names an element, that atom can be of another element from one member to the next, as the one that binds comes first. Outside metals each face has its own zero, its vacuum level, so a change of binding energy between faces includes that of their potentials, and spectra wouldn't show it as it stands. Members can differ in their site and coverage, and their own records have the known errors."], "members": [{"member": "PH3", "note": "2p3/2 of surface Si bonded to Si and 2 Ge, and to P of the species; its sort is unchecked against measurements", "r²SCAN": 0.43, "HSE06": 0.46, "PBEsol": 0.42}, {"member": "H2S", "note": "2p3/2 of surface Si bonded to Si and 2 Ge, and to S of the species; its sort is unchecked against measurements", "r²SCAN": 0.55, "HSE06": 0.61, "PBEsol": 0.51}], "agreement": {"margin": 0.1, "all methods": {"on_each_member's_sign": {"agree": 2, "disagree": 0}, "on_each_pair's_order": {"agree": 0, "disagree": 0, "too_close_to_tell": 1}}, "HSE06 against r²SCAN": {"on_each_member's_sign": {"agree": 2, "disagree": 0}, "on_each_pair's_order": {"agree": 1, "disagree": 0}, "mean_difference": 0.045, "mean_absolute_difference_as_percent_of_the_mean_size": 9.2, "mean_absolute_difference_in_changes_between_members_as_percent_of_their_mean_size": 25.0}, "PBEsol against r²SCAN": {"on_each_member's_sign": {"agree": 2, "disagree": 0}, "on_each_pair's_order": {"agree": 0, "disagree": 0, "too_close_to_tell": 1}, "mean_difference": -0.025, "mean_absolute_difference_as_percent_of_the_mean_size": 5.1, "mean_absolute_difference_in_changes_between_members_as_percent_of_their_mean_size": 25.0}}}]}